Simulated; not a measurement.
{"formula": "Hf2PdAl2", "space_group": "P4/mbm", "property": "orbital make-up of the electronic states", "method": {"name": "r²SCAN, with Löwdin's projections of the states", "program": "our DFT code", "known_error": "In our tests on 61 crystals, our DFT code and VASP agreed within 0.05 eV on a centre and 1 point on a share nine times in ten, but another choice of orbitals often changes a share by 10 to 60% of itself, and typically moves a centre by 0.1 eV, or by 0.3 for an early metal's d and 0.7 for a metal's p."}, "notes": ["Our DFT code projects the states on free atoms' orbitals, made orthogonal by Löwdin's method, and our own script averages over energy, so counts and shares are approximate.", "A shell's centre is the mean energy of the middle 80% of its filled states, over all its element's atoms, and its marks are the means around their 10% and 90% points. Its count includes its share of the bonds, so a formally empty shell has one too.", "Energies are from the Fermi level, and states are counted down to −12 eV, or −17 for Hf 5d and Al 3p. A shell may have gaps between its marks, so its centre is a mean and needn't be a level. Weight in a distant band can pull a mark far out, and the centre too.", "Densities of states are of both spins, and are converged to about 5%, except beside narrow peaks and in dips. Those at the Fermi level are averaged over about 0.1 eV, so beside a steep edge they take in its tail.", "The rest of the states lies in shells that aren't named, such as most elements' outer s, or in no orbital, as between the atoms. Most metals' empty p shells aren't projected on, so their neighbours' counts and shares take in part of that weight.", "These states are calculated without spin–orbit coupling, which would split Hf 5d."], "values": {"filled_shells": {"Hf 5d": {"electrons_per_atom": 3.0, "centre_eV": -1.91, "lower_mark_eV": -5.1, "upper_mark_eV": -0.4}, "Pd 4d": {"electrons_per_atom": 9.2, "centre_eV": -3.67, "lower_mark_eV": -5.0, "upper_mark_eV": -2.2}, "Al 3p": {"electrons_per_atom": 2.3, "centre_eV": -2.89, "lower_mark_eV": -6.3, "upper_mark_eV": -0.7}}, "states_at_the_fermi_level_per_eV_per_atom": 0.35, "mean_states_per_eV_per_atom_in_ranges_from_the_fermi_level": {"−1.5 to 0 eV": 0.72, "−0.3 to 0 eV": 0.35, "0 to 0.3 eV": 0.34, "0 to 1.5 eV": 0.44}, "shares_at_the_fermi_level_percent": {"Hf 5d": 59, "Al 3p": 25, "Pd 4d": 6, "the rest": 10}, "states_at_the_fermi_level_per_eV_per_atom_of_its_element": {"Hf 5d": 0.51, "Pd 4d": 0.097, "Al 3p": 0.22}}, "structure": {"cell": {"a": 6.434, "c": 4.325}, "sites": [["Hf", "4g", 0.1673, 0.6673, 0], ["Pd", "2b", 0, 0, 0.5], ["Al", "4h", 0.3598, 0.8598, 0.5]], "relaxed_in": "r²SCAN", "starting_structure": "a calculated one from the Alexandria database"}, "ground_state": {"method": "r²SCAN", "program": "our DFT code", "energy_above_hull_meV_per_atom": 45, "magnetic_order": "none"}, "notes_on_the_results": {"notes": ["Within 1.5 eV of the Fermi level the density of states, per eV and atom and averaged over about 0.1 eV, is highest (1.02) at −1.35 eV. It stays above half of that from −2.98 to −0.33 eV, which reaches beyond those 1.5 eV. Within 1.5 eV of the Fermi level it is lowest (0.24) at +0.65 eV."]}, "run_times": {"this_property": ["Our DFT code, r²SCAN single point with density of states (10 atoms, 288 k-points, 1,500-point k-mesh for the density of states): 20 s on 16 vCPUs (AMD EPYC)."]}}